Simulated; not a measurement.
{"formula": "Mn3O2F4", "space_group": "C2", "property": "orbital make-up of the electronic states", "method": {"name": "r²SCAN+U (U = 1.7 eV on Mn), with Löwdin's projections of the states", "program": "our DFT code", "known_error": "In our tests on eleven compounds of Cr to Ni, VASP's U, which acts on other orbitals than our DFT code's, gave the d states 1 to 9 points more of the valence edge, in one made the lowest empty state another band's, and moved the d states' centre up by up to 0.4 eV and the anion's p down by up to 0.6 in the five where those were compared, while another choice of orbitals often changes a share by 10 to 60% of itself."}, "notes": ["Our DFT code projects the states on free atoms' orbitals, made orthogonal by Löwdin's method, and our own script averages over energy, so counts and shares are approximate.", "A shell's centre is the mean energy of the middle 80% of its filled states, over all its element's atoms, and its marks are the means around their 10% and 90% points. Its count includes its share of the bonds, so a formally empty shell has one too.", "What a shell has below the lowest energy that is counted, as in the 2s bands of N, O and F, is left out, so its count can be short.", "Energies are from the valence-band top, and states are counted down to −12 eV. A shell may have gaps between its marks, so its centre is a mean and needn't be a level. Weight in a distant band can pull a mark far out, and the centre too.", "The U lowers the filled states of the shell that it acts on and raises the empty ones, so these figures depend on its size.", "The shares of the highest filled and the lowest empty state are means over any states that are degenerate with them. Those within 0.3 eV can differ, since a flatter band nearby can outweigh that state.", "The rest of the states lies in shells that aren't named, such as most elements' outer s, or in no orbital, as between the atoms. Most metals' empty p shells aren't projected on, so their neighbours' counts and shares take in part of that weight.", "The remaining notes are on the crystal's structure and ground state.", "In our tests on five chlorides and bromides, the gap in r²SCAN with a U was up to 1.5 eV too narrow. We have tested no fluoride, whose gap may be several eV too narrow.", "r²SCAN+U can choose the wrong magnetic order, or give one to a crystal that really has none."], "caution": "The crystal's structure or ground state is in some doubt; see the notes after the results.", "values": {"filled_shells": {"Mn 3d": {"electrons_per_atom": 4.9, "centre_eV": -3.81, "lower_mark_eV": -6.6, "upper_mark_eV": -1.3}, "O 2p": {"electrons_per_atom": 5.1, "centre_eV": -3.73, "lower_mark_eV": -6.1, "upper_mark_eV": -1.3}, "F 2p": {"electrons_per_atom": 5.7, "centre_eV": -5.6, "lower_mark_eV": -7.2, "upper_mark_eV": -3.6}}, "shares_within_0.3_eV_of_the_valence_band_top_percent": {"Mn 3d": 56, "O 2p": 27, "F 2p": 12, "the rest": 6}, "shares_within_0.3_eV_of_the_conduction_band_bottom_percent": {"Mn 3d": 54, "O 2p": 31, "F 2p": 9, "the rest": 6}, "shares_of_the_highest_filled_state_percent": {"Mn 3d": 52, "O 2p": 33, "F 2p": 10, "the rest": 4}, "shares_of_the_lowest_empty_state_percent": {"Mn 3d": 58, "O 2p": 23, "F 2p": 12, "the rest": 7}, "other_spins_edge_below_the_valence_band_top_eV": 1.92, "other_spins_edge_above_the_conduction_band_bottom_eV": 2.69, "top_and_bottom_have_opposite_spins": false}, "structure": {"cell": {"a": 6.579, "b": 6.572, "c": 9.642, "beta": 91.41}, "sites": [["Mn", "2a", 0, 0.0016, 0], ["Mn", "2b", 0, 0.5, 0.5], ["Mn", "4c", 0.0061, 0.9645, 0.6756], ["Mn", "4c", 0.03, 0.5034, 0.1742], ["O", "4c", 0.0135, 0.6783, 0.329], ["O", "4c", 0.1823, 0.9879, 0.8323], ["F", "2a", 0, 0.3159, 0], ["F", "2a", 0, 0.6953, 0], ["F", "4c", 0.0075, 0.265, 0.3398], ["F", "4c", 0.1875, 0.9677, 0.4863], ["F", "4c", 0.2277, 0.9922, 0.1638]], "relaxed_in": "r²SCAN+U (U = 1.7 eV on Mn)", "starting_structure": "a calculated one from the Materials Project"}, "ground_state": {"method": "r²SCAN+U", "program": "our DFT code", "energy_above_hull_meV_per_atom": 39, "magnetic_order": "ferromagnetic"}, "notes_on_the_results": {"notes": ["The remaining notes are on the crystal's structure and ground state.", "Another structure of this formula, one from the Materials Project in space group P4_2/mnm, lies 9 meV per atom below the crystal.", "The electrons with a U may settle in several states, and this is the lowest that a search found in this cell."]}, "run_times": {"this_property": ["Our DFT code, r²SCAN+U single point with density of states (18 atoms, 147 k-points, 864-point k-mesh for the density of states, spin-polarised): 3.2 min on 16 vCPUs (Intel Xeon)."]}}